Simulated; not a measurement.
{"title": "Further dissociation, on bare Mo(110): first SiH₂Cl₂ dissociates at its bond to Cl; and in this step the fragment gives Cl to the face", "sort": "further dissociation", "process": "Steps of this sort occur in chemical vapour and atomic layer deposition. These molecules and this surface are one of many combinations that were calculated for comparison, and need not be a working process.", "equation": "SiH₂Cl* → SiH₂* + Cl*", "notation": "A star marks what is bound to the surface.", "surface": "bare Mo(110), carrying the product of SiH₂Cl₂ → SiH₂Cl* + Cl*. Its Si atom is bonded to three Mo of the face's own", "molecules": ["SiH₂Cl₂, dichlorosilane (DCS)"], "series": [{"series": "on several surfaces: first SiH₂Cl₂ dissociates at its bond to Cl; and in this step the fragment gives Cl to the face", "what_changes": "the surface", "here": "bare Mo(110)"}, {"series": "on bare Mo(110): SiH₂Cl₂ loses one Cl after another, the first as it arrives from the gas", "what_changes": "the number of ligands already lost", "here": 1}], "method": {"slab": "The slab was cut from the bulk crystal, with 4 atomic layers. The lowest 2 are held at the bulk's places. The cell has r²SCAN+rVV10's own lattice constants. For this record DFT relaxed all but the 32 held atoms of the slab's 69 (Mo₆₄SiH₂Cl₂), in a periodic cell of 10.89 by 10.89 Å at 109° (1.12 nm²) that is 22.5 Å high.", "dft": "Plane-wave PAW DFT in our DFT code, with a cutoff of 510 eV (around which the plane waves fade out), a 3×3 mesh of k-points centred on Γ, Gaussian smearing of 0.2 eV and a dipole correction. Structures were converged on r²SCAN+rVV10's own forces, to 0.03 eV/Å unless a doubt says otherwise, by our optimiser, in which a learned potential only chooses the next point. Each energy is then a single point with a search for lower electronic states, magnetic ones included. The values in rev-vdW-DF2 and RPBE are such single points on r²SCAN+rVV10's structures, and not those methods' own minima or saddles. RPBE has no dispersion term, so can put a state that dispersion binds, as it does a large adsorbed molecule, far too high.", "search": "Paths were searched with the potential PET-MAD (PET-MAD-S 1.6, learned from r²SCAN without spin), with D3(BJ) added. From 3 choices of reacting atoms it relaxed 224 poses with the bonds half made, tried to climb from 34 of them to saddles, and drove the bonds from 52 other starts, and found 4 paths, repeats included. The choices were of these sorts: towards a Mo atom bonded to ten Mo and one Si; towards a MoH bonded to ten Mo and one Si. A second learned potential made 139 further searches for saddles. The path that is given began as the second potential's proposal. 4 of the lowest paths were then tried in DFT. The record gives one that runs downhill from the gas if there is one, and otherwise the lowest, preferring those without side reactions. Each saddle has a negative curvature in DFT, and was followed down on both sides. A lower path, or another reaction altogether, may exist.", "zero_point_terms": "They are harmonic, from the vibrations of 7 atoms at and around the reacting bonds, with all the others held. Each is for r²SCAN+rVV10's own states, and needn't suit a method whose value is between others.", "warnings": "The optimiser's points go through the program's interface for dynamics, which can warn of a trajectory's energy whenever the search jumps to an unrelated structure. A real change of electronic state at a given structure shows against its single point, and is then listed as a doubt."}, "known_errors": ["This sort of step hasn't been checked against measurements. Where 17 of our saddles' energies from the gas were set against experiments, mostly for small molecules on silicon and metals, r²SCAN+rVV10 was off by 0.38 eV on average (70% of their mean size), and too low in 16. On the same structures the error was 0.30 eV (55%) in rev-vdW-DF2, 0.28 eV (51%) in RPBE.", "In 97 random steps of this kind, searched with one potential, a second search with twice the tries found a path more than 0.1 eV lower, or one with no barrier, in 16, where barriers averaged 0.9 eV. Three slower ones hadn't ended, and neither search can find a mechanism that wasn't among its routes.", "On our structures, mostly of non-metals, VASP's single points repeated 133 of r²SCAN+rVV10's barriers to 0.008 eV on average (1% of their mean size), and 159 reaction energies to 0.012 eV (1%). A finer k-mesh moved such values by under 0.01 eV on average (under 1%), and by 0.17 eV at most.", "Energies are electronic ones, extrapolated to no smearing, with no zero-point, thermal or entropy terms and no spin–orbit coupling. They hold for this slab and coverage, and the slab's size wasn't varied for this case."], "reacting_bonds": {"site_and_mechanism": "towards a Mo atom bonded to ten Mo and one Si", "bonds_to_break": ["Si65–Cl69"], "pairs_that_the_search_drew_together": ["Cl69–Mo56"]}, "outcome": "One saddle was found on the path.", "values": [{"quantity": "barrier", "definition": "The energy of the saddle less that of the surface before the step. The path itself starts 0.20 eV above the latter, and no barrier between those two was calculated.", "eV": {"r²SCAN+rVV10": 0.22, "rev-vdW-DF2": 0.15, "RPBE": 0.33}, "agreement": "The slab's 2 methods with dispersion span 0.07 eV, or 32% of r²SCAN+rVV10's value.", "zero_point_term_to_add_eV": {"r²SCAN+rVV10": 0.0}}, {"quantity": "reverse barrier", "definition": "The energy of the saddle less that of the path's end.", "eV": {"r²SCAN+rVV10": 0.74, "rev-vdW-DF2": 0.66, "RPBE": 0.5}, "agreement": "The slab's 2 methods with dispersion span 0.08 eV, or 11% of r²SCAN+rVV10's value.", "zero_point_term_to_add_eV": {"r²SCAN+rVV10": 0.0}}, {"quantity": "reaction energy", "definition": "The energy of the path's end less that of the surface before the step. It's negative where the step releases energy. The product is the minimum in which this path ends, and may not be the lowest.", "eV": {"r²SCAN+rVV10": -0.52, "rev-vdW-DF2": -0.51, "RPBE": -0.17}, "agreement": "The slab's 2 methods with dispersion agree on the sign, and span 0.01 eV, or 2% of r²SCAN+rVV10's value. RPBE, without dispersion, has the same sign as r²SCAN+rVV10.", "zero_point_term_to_add_eV": {"r²SCAN+rVV10": 0.0}}, {"quantity": "reaction energy to the lowest product found", "definition": "The same equation's energy, to the lowest product of a separate search over sites and conformers, which a learned potential proposed and DFT relaxed. No path to that product was calculated. This case's series take this value. Its route or site, before it relaxed: towards a MoH bonded to ten Mo and one Si. In it Si65 is bonded to H66, H67, Mo51, Mo56, Mo55 and Mo52; Cl69 is bonded to Mo49, Mo52 and Mo64.", "eV": {"r²SCAN+rVV10": -0.98, "rev-vdW-DF2": -0.89, "RPBE": -0.6}, "agreement": "The slab's 2 methods with dispersion agree on the sign, and span 0.09 eV, or 9% of r²SCAN+rVV10's value. RPBE, without dispersion, has the same sign as r²SCAN+rVV10."}], "rate_constants": {"about": "log₁₀ of rates in s⁻¹ over one saddle at one site, by harmonic transition-state theory. Each takes its method's energies, and r²SCAN+rVV10's quantum vibrations of the atoms that the zero-point terms cover, with those under 50 cm⁻¹ raised to that. The spread is that of the methods with dispersion. It isn't the whole error, since tunnelling, other paths, anharmonic motion and the other atoms' entropy are left out. None is given where a barrier is too low for the theory, or from a molecule that the method binds by under 3kT. They haven't been checked against measurements, and aren't rates of growth or etching.", "tables": [{"of": "From the surface before the step over the saddle.", "rates": [{"celsius": 100, "log10_per_second": {"r²SCAN+rVV10": 9.4, "rev-vdW-DF2": 10.4, "RPBE": 7.9}, "spread_in_decades": 1.0}, {"celsius": 200, "log10_per_second": {"r²SCAN+rVV10": 10.1, "rev-vdW-DF2": 10.8, "RPBE": 8.9}, "spread_in_decades": 0.7}, {"celsius": 300, "log10_per_second": {"r²SCAN+rVV10": 10.5, "rev-vdW-DF2": 11.2, "RPBE": 9.5}, "spread_in_decades": 0.7}, {"celsius": 400, "log10_per_second": {"r²SCAN+rVV10": 10.9, "rev-vdW-DF2": 11.4, "RPBE": 10.0}, "spread_in_decades": 0.5}]}, {"of": "Backwards from the path's end over the saddle.", "rates": [{"celsius": 100, "log10_per_second": {"r²SCAN+rVV10": 2.7, "rev-vdW-DF2": 3.7, "RPBE": 5.8}, "spread_in_decades": 1.0}, {"celsius": 200, "log10_per_second": {"r²SCAN+rVV10": 4.8, "rev-vdW-DF2": 5.6, "RPBE": 7.3}, "spread_in_decades": 0.8}, {"celsius": 300, "log10_per_second": {"r²SCAN+rVV10": 6.2, "rev-vdW-DF2": 6.9, "RPBE": 8.2}, "spread_in_decades": 0.7}, {"celsius": 400, "log10_per_second": {"r²SCAN+rVV10": 7.2, "rev-vdW-DF2": 7.7, "RPBE": 8.9}, "spread_in_decades": 0.5}]}]}, "states": {"about": "All of these are r²SCAN+rVV10's, unless a key names another method. An atom's number is its place in the cell, and a bonded neighbour is any atom within about 1.3 times the sum of the covalent radii, which at a saddle can be a mere contact. Energies count from the surface before the step, with any arriving gas far away. An imaginary wavenumber is from DFT's curvature along a direction that the optimiser's model gave, so its size is a lower limit. Stiff vibrations are the harmonic ones above 1300 cm⁻¹, of the atoms around the reacting bonds alone. A d band's centre is taken from 10 eV below the Fermi level to 5 eV above. The dipole is the whole cell's, and is positive where its positive end is on top.", "in_order": [{"state": "the surface before the step", "is": "a minimum", "energy_eV": 0.0, "lengths_Å": {"Si65–Cl69": 2.06, "Cl69–Mo56": 4.13}, "stiff_vibrations_per_cm": [1504, 1536], "bonded_neighbours_Å": {"Mo56": "Si65 2.48, 10 Mo at 2.64 to 3.20", "Si65": "H67 1.68, H66 1.72, Cl69 2.06, Mo56 2.48, Mo51 2.52, Mo52 2.55", "Cl69": "Si65 2.06"}, "bader_charges_e": {"Mo56": 0.02, "Si65": 1.29, "Cl69": -0.77}, "work_function_eV": 4.87, "d_band_centres_from_the_fermi_level_eV": {"Mo56": -0.42}, "dipole_e_Å": -0.03}, {"state": "the path's start", "is": "a minimum", "energy_eV": 0.2, "lengths_Å": {"Si65–Cl69": 2.27, "Cl69–Mo56": 2.56}, "other_bonds_since_the_reactants": "Mo51–H67 and Mo56–Si65 parted"}, {"state": "the saddle", "is": "a saddle", "energy_eV": 0.22, "lengths_Å": {"Si65–Cl69": 2.31, "Cl69–Mo56": 2.56}, "imaginary_wavenumber_per_cm": 53, "stiff_vibrations_per_cm": [1449, 2171], "bonded_neighbours_Å": {"Mo56": "Cl69 2.56, 10 Mo at 2.69 to 3.22", "Si65": "H67 1.49, H66 1.66, Cl69 2.31, Mo51 2.43, Mo52 2.58", "Cl69": "Si65 2.31, Mo56 2.56"}, "bader_charges_e": {"Mo56": 0.19, "Si65": 1.35, "Cl69": -0.72}, "work_function_eV": 4.6, "dipole_e_Å": 0.14, "other_bonds_since_the_reactants": "Mo51–H67 and Mo56–Si65 parted"}, {"state": "the path's end", "is": "a minimum", "energy_eV": -0.52, "lengths_Å": {"Si65–Cl69": 3.19, "Cl69–Mo56": 2.58}, "stiff_vibrations_per_cm": [1485, 2185], "bonded_neighbours_Å": {"Mo56": "Cl69 2.58, 10 Mo at 2.67 to 3.23, Si65 2.71", "Si65": "H67 1.49, H66 1.69, Mo51 2.45, Mo52 2.47, Mo56 2.71", "Cl69": "Mo60 2.49, Mo56 2.58, Mo55 2.62"}, "bader_charges_e": {"Mo56": 0.2, "Si65": 0.85, "Cl69": -0.64}, "work_function_eV": 4.59, "dipole_e_Å": 0.15, "other_bonds_since_the_reactants": "Mo55–Cl69 and Mo60–Cl69 formed, and Mo51–H67 parted"}]}, "structures": {"about": "Positions in Å of the reacting groups and the atoms that hold them, with the vacuum along +z. The slab is periodic in its plane, so two bonded atoms may be printed a cell apart. The minima and saddles are r²SCAN+rVV10's.", "the path's start": "Mo51 5.45 -0.04 12.60; Mo52 4.50 2.63 12.62; Mo55 8.19 -0.02 12.60; Mo56 7.27 2.58 12.65; Mo60 9.94 2.61 12.58; Si65 5.42 1.33 14.64; H66 4.52 2.72 14.47; H67 4.98 1.09 16.04; Cl69 7.35 2.38 15.20", "the saddle": "Mo51 5.44 -0.07 12.57; Mo52 4.52 2.63 12.64; Mo55 8.20 0.00 12.63; Mo56 7.26 2.58 12.63; Mo60 9.95 2.62 12.57; Si65 5.39 1.24 14.62; H66 4.62 2.70 14.50; H67 5.01 1.06 16.05; Cl69 7.54 1.95 15.09", "the path's end": "Mo51 5.43 -0.08 12.59; Mo52 4.44 2.68 12.62; Mo55 8.24 -0.04 12.65; Mo56 7.22 2.61 12.67; Mo60 9.94 2.61 12.60; Si65 5.54 1.47 14.47; H66 4.27 2.58 14.47; H67 5.85 1.56 15.93; Cl69 8.72 1.68 14.56"}, "run_times": ["search for the lowest product with the learned potential PET-MAD and D3(BJ), 2 runs (69 atoms): 259 to 284 s each on 16 vCPUs (AMD EPYC).", "first guesses at the step's saddles with the learned potential PET-MAD and D3(BJ), 2 runs (69 atoms): 149 to 284 s each on 16 vCPUs (AMD EPYC, Intel Xeon).", "relaxations with a learned potential, and not DFT, 2 runs (69 atoms): 15 to 36 s each on one shared H100.", "r²SCAN+rVV10 relaxation in our DFT code, with the learned potential PET-MAD choosing the steps, 9 runs (64 to 69 atoms): 86 to 648 s each on 16 vCPUs (AMD EPYC, Intel Xeon).", "r²SCAN+rVV10 single point in our DFT code, with a search for lower electronic states, 12 runs (64 to 69 atoms): 455 to 3,377 s each on 16 vCPUs (AMD EPYC, AMD EPYC 9755, Intel Xeon).", "r²SCAN+rVV10 relaxation of a molecule in our DFT code, with the learned potential PET-MAD choosing the steps (5 atoms): 16 s on 8 vCPUs (AMD EPYC).", "r²SCAN+rVV10 single point of a molecule in our DFT code, with a search for lower electronic states (5 atoms): 19 s on 8 vCPUs (AMD EPYC).", "search for the step's paths with the learned potential PET-MAD and D3(BJ) (69 atoms): 2,696 s on 16 vCPUs (Intel Xeon).", "searches for saddles and their ends with a learned potential, and not DFT, 3 runs (69 atoms): 24 to 195 s each on one shared H100.", "turning groups about their bonds, with no energies: 2 s on 4 vCPUs (Intel Xeon).", "checks of the proposed structures with the learned potential PET-MAD and D3(BJ), 2 runs (69 atoms): 23 to 46 s each on 8 vCPUs (Intel Xeon).", "r²SCAN+rVV10 search for saddles and their ends in our DFT code, with the learned potential PET-MAD choosing the steps (69 atoms): 5,895 s on 16 vCPUs (Intel Xeon).", "rev-vdW-DF2 single point in our DFT code, with a search for lower electronic states, 2 runs (69 atoms): 247 to 369 s each on 16 vCPUs (AMD EPYC).", "RPBE single point in our DFT code, with a search for lower electronic states, 2 runs (69 atoms): 278 to 680 s each on 16 vCPUs (AMD EPYC, Intel Xeon).", "rev-vdW-DF2 single points on 2 structures in our DFT code, with a search for lower electronic states (69 atoms): 955 s on 16 vCPUs (Intel Xeon).", "RPBE single points on 2 structures in our DFT code, with a search for lower electronic states (69 atoms): 1,112 s on 16 vCPUs (Intel Xeon).", "r²SCAN+rVV10 force constants by finite differences in our DFT code, 3 runs (69 atoms): 1,409 to 2,307 s each on 16 vCPUs (AMD EPYC, AMD EPYC 9755, Intel Xeon)."]}